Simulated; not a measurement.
{"formula": "CaHf3Zr2N6", "space_group": "C2/m", "property": "plasma frequency and Fermi velocity", "method": {"name": "r²SCAN", "program": "The DFT code and BoltzTraP2 26.3.1", "known_error": "In our tests on 28 metals, its plasma frequencies missed the measured ones by 13% in the median and were mostly too high, most of all in the magnets Fe and FeSn, at 1.7 and 2.6 times the measured."}, "notes": ["BoltzTraP2 interpolated the bands from 7743 irreducible k-points. The sums over the Fermi surface are at 300 K, without spin–orbit coupling. The plasma frequency is Drude's, unscreened. All electrons are taken to have one mean free path λ, which isn't calculated. Correlations that make electrons heavier are left out."], "structure": {"cell": {"a": 14.216, "b": 3.228, "c": 6.53, "beta": 103.79}, "sites": [["Ca", "2a", 0, 0, 0], ["Hf", "2c", 0, 0, 0.5], ["Hf", "4i", 0.334, 0, 0.1691], ["Zr", "4i", 0.33, 0, 0.6592], ["N", "4i", 0.1616, 0, 0.5919], ["N", "4i", 0.1727, 0, 0.0781], ["N", "4i", 0.4985, 0, 0.2685]], "relaxed_in": "r²SCAN", "starting_structure": "a calculated one from the Alexandria database"}, "values": {"plasma_frequency_eV": 3.97, "rms_fermi_velocity_1e5_m_per_s": 6.24, "resistivity_times_mean_free_path_1e-16_ohm_m2": 20.6, "lowest_plasma_frequency_eV": 3.2, "highest_plasma_frequency_eV": 4.72, "resistivity_times_mean_free_path_along_best_axis_1e-16_ohm_m2": 15.3, "resistivity_times_mean_free_path_along_worst_axis_1e-16_ohm_m2": 28.6}, "ground_state": {"method": "r²SCAN", "program": "dft", "energy_above_hull_meV_per_atom": 32, "magnetic_order": "none"}, "notes_on_the_results": {"notes": ["The plasma frequency is 4.72 eV along b, 3.84 at 14° from c and 3.20 at 14° from the normal to the bc plane, with a root mean square of 3.97. On their own k-mesh, these sums have 0.19 states per eV and atom at the Fermi level.", "The resistivity times λ is 15.3 × 10⁻¹⁶ Ω m² along b, 21.8 at 18° from c and 28.6 at 18° from the normal to the bc plane, with a harmonic mean of 20.6."]}, "run_times": {"this_property": ["r²SCAN single point with band energies, 14 runs (12 atoms, 288 k-points): from 13 s (bands at 384 k-points) to 41 s (bands at 1,400 k-points) on 16 vCPUs, summing to 6.0 min.", "BoltzTraP2, band interpolation and Boltzmann transport, 4 runs (12 atoms, 4 bands): from 5 s (144 irreducible k-points) to 60 s (2,799 irreducible k-points) on 4 vCPUs (AMD EPYC), summing to 84 s.", "BoltzTraP2, band interpolation and Boltzmann transport (12 atoms, 4 bands, 7,743 irreducible k-points): 3.0 min on 32 vCPUs (AMD EPYC).", "Together these used 3.3 vCPU-hours."]}}